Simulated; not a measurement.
{"formula": "Rb2LiBiF6", "space_group": "Fm-3m", "property": "electric field gradients and quadrupole couplings", "method": {"name": "r²SCAN", "program": "dft", "known_error": "In our tests on 74 crystals, 83 quadrupole couplings of various elements lay typically 10% from the measured ones, and within 25% four times in five, though small ones can be far off."}, "notes": ["The gradients are for atoms at rest. Vzz is the tensor's principal value of largest size.", "Spin–orbit coupling is left out, which can move the gradients at and beside Bi. In our tests it moved some heavy elements' by next to nothing, and Bi's in Bi₂Se₃ by over half.", "The remaining notes are on the crystal's structure and ground state.", "Without spin–orbit coupling, the gap in r²SCAN of a compound of Pb, Bi or Po can be far wider than the real one, as it is in PbTe and Bi₂Te₃.", "With spin–orbit coupling a gap in r²SCAN is usually too narrow, so it needn't be nearer the real one than the gap without."], "values": {"sites": {"Rb": {"Vzz_1e21_V_per_m2": 0.0}, "Li": {"Vzz_1e21_V_per_m2": 0.0}, "Bi": {"Vzz_1e21_V_per_m2": 0.0}, "F": {"Vzz_1e21_V_per_m2": 4.8, "asymmetry": 0.0, "Vzz_axis": "along ⟨100⟩ (along its bonds to Bi and Li)"}}}, "structure": {"cell": {"a": 8.665}, "sites": [["Rb", "8c", 0.25, 0.25, 0.25], ["Li", "4a", 0, 0, 0], ["Bi", "4b", 0.5, 0.5, 0.5], ["F", "24e", 0.2397, 0, 0]], "relaxed_in": "r²SCAN", "starting_structure": "a calculated one from the Materials Project"}, "ground_state": {"method": "r²SCAN", "program": "dft", "energy_above_hull_meV_per_atom": 39, "magnetic_order": "none"}, "notes_on_the_results": {"notes": ["Among the atoms of F, Vzz lies along 3 different directions.", "By Löwdin's projections, F's p orbital along the axis of Vzz holds 1.84 electrons, and the two across it 1.95 each on average. These counts move charge from anions to cations, so they compare only between sites with like neighbours, and to about 0.03 electron. In our tests an imbalance of under 0.2 electron followed the gradient poorly."]}, "run_times": {"this_property": ["r²SCAN single point with electric field gradients (10 atoms, 6×6×6 k-mesh): 7 s on 4 vCPUs (Intel Xeon).", "r²SCAN single point (10 atoms, 6×6×6 k-mesh): 7 s on 4 vCPUs (Intel Xeon).", "Together these used 56 vCPU-seconds."]}}